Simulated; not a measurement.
{"material": "amorphous Sb₂₇Se₇₃", "family": "selector and phase-change alloys", "design": {"base": "Se", "second": "Sb", "second_percent": 27, "third": null, "third_percent": 0, "fourth": null, "fourth_percent": 0}, "nominal_atomic_percent": {"Sb": 27.0, "Se": 73.0}, "method": "One cell of this glass, which learned potentials quenched from the melt and DFT then relaxed. One cell's values scatter about the glass's. The melts were cooled under a load, which was chosen to bring six trial glasses near their measured densities. So fast a quench leaves more disorder than a real glass has, and the composition may really crystallise or unmix. VASP then calculated the cells in r²SCAN+rVV10 at one k-point, without spin. A cell counts as relaxed if no force is over 0.15 eV/Å. A learned potential proposes how the ions follow a strain or a field, and directions in which it slides are pinned. That can leave one cell's modulus a fifth too high. The moduli are Voigt's averages, an upper bound. Neighbours are counted within 0.4 Å of the sum of their covalent radii but not across four-membered rings, and their means are over the atoms. The mean bond length averages each kind of bond's median. The formation energy is from the elements' crystals and molecules, whose runs had their own cutoff and k-meshes, with no correction. The electrons' responses are plain r²SCAN's. The spectrum is of independent electrons on a finer mesh, with the empty bands raised by HSE06's shift. Tauc's line is fitted where α is 100,000 to 400,000 per cm. The index is at 1550 nm, from that spectrum alone. The index leaves out the defects' absorption, below the Tauc gap or under 0.25 eV in r²SCAN. A nearly gapless cell's index can be a fifth from the others'.", "check_against_measurements": {"summary": "Against measurements on chalcogenide films and glasses, this method's mean error, and its root-mean-square error in a change, were: density 3% low and 4% (32 cases, and 1 with no value); Young's modulus 14% low and 20% (32 cases); index 7% high and 11% (18 cases); dielectric constant κ 4% high and 24% (8 cases, and 2 with no value); Tauc gap 22% low and 29% (27 cases). Over amorphous materials of all sorts, they were 1% high and 2% for 50 bond lengths, and 1% high and 13% for 53 coordination numbers. Between like materials the Tauc gap did no better than predicting no change. There were too few cases to judge dielectric constant κ. No formation energy or thermal conductivity was compared.", "properties": {"density": {"bar": "met", "least_change_taken_as_resolved": "10%"}, "Young's modulus": {"bar": "missed, with an error in a change of 20%, against a bar of 13% and 44% for predicting no change", "least_change_taken_as_resolved": "22%"}, "refractive index": {"bar": "missed, with an error in a change of 11%, against a bar of 3.5% and 22% for predicting no change", "least_change_taken_as_resolved": "13%"}, "mean bond length": {"bar": "missed, with an error in a change of 2.7% among films, against a bar of 2% and 22% for predicting no change", "least_change_taken_as_resolved": "4%"}, "mean coordination number": {"bar": "missed, with an error in a change of 13% (15% among films), against a bar of 10% and 69% for predicting no change", "least_change_taken_as_resolved": "17%"}}, "failed": {"Tauc gap, between like materials": "an error in a change of 29%, against a bar of 9% and 24% for predicting no change"}}, "atoms_in_the_cell": {"Sb": 28, "Se": 75}, "density_g_per_cm3": 5.043, "youngs_modulus_gpa": 19.959, "mean_bond_length_angstrom": 2.581, "formation_energy_ev_per_atom": -0.088, "bulk_modulus_gpa": 16.047, "shear_modulus_gpa": 7.72, "failures": ["It gave no response to a field. Its gap in r²SCAN is under 0.25 eV, which is too narrow for a finite field."], "structure_from_the_learned_potential": {"cubic_cell_side_angstrom": 14.446, "positions_angstrom": {"Sb": [[12.407, 7.542, 1.654], [2.097, 0.358, 1.02], [9.045, 1.094, 2.437], [5.981, 8.756, 4.322], [2.974, 3.038, 12.804], [11.887, 2.46, 5.817], [6.343, 12.31, 3.222], [0.018, 1.108, 8.176], [13.421, 10.167, 10.546], [8.542, 4.375, 4.498], [6.464, 0.534, 10.767], [2.166, 10.309, 12.484], [13.858, 6.086, 6.878], [5.901, 9.967, 0.121], [9.965, 12.931, 9.627], [9.865, 9.831, 7.725], [1.631, 6.26, 9.81], [4.909, 8.507, 10.871], [8.838, 7.24, 14.39], [13.046, 12.974, 13.254], [3.17, 12.707, 5.045], [12.169, 5.778, 12.634], [6.13, 1.474, 5.114], [0.365, 3.808, 1.219], [7.204, 3.834, 12.603], [2.224, 9.014, 6.668], [9.296, 11.634, 0.403], [9.889, 1.017, 12.341]], "Se": [[8.426, 2.179, 10.34], [0.709, 12.023, 11.183], [10.762, 5.22, 6.056], [6.837, 2.506, 2.826], [5.476, 11.172, 10.807], [11.758, 3.426, 11.506], [9.595, 8.248, 4.515], [9.997, 6.583, 2.89], [7.303, 8.697, 12.674], [9.627, 5.813, 12.057], [0.883, 9.986, 3.777], [8.236, 11.039, 5.962], [0.624, 4.383, 13.154], [11.544, 11.79, 7.8], [8.007, 14.048, 8.058], [9.358, 14.33, 4.807], [13.743, 11.15, 0.536], [5.612, 1.731, 12.994], [9.959, 11.155, 2.906], [10.89, 13.767, 0.225], [4.744, 9.654, 6.491], [11.04, 13.017, 3.797], [6.738, 12.235, 7.279], [14.099, 6.107, 3.985], [1.968, 5.692, 7.275], [13.189, 3.372, 7.967], [7.11, 13.096, 0.884], [14.046, 2.921, 4.267], [2.382, 2.901, 10.186], [8.05, 2.71, 6.453], [1.282, 6.228, 2.253], [4.241, 12.218, 12.5], [13.535, 6.723, 9.454], [7.905, 7.334, 5.835], [3.028, 13.963, 9.415], [4.42, 6.157, 13.948], [8.997, 2.622, 14.178], [2.34, 0.642, 5.91], [5.419, 5.248, 5.567], [1.623, 11.405, 0.372], [4.107, 8.113, 0.749], [13.001, 14.397, 6.443], [8.709, 10.689, 9.845], [11.964, 5.11, 0.743], [2.849, 2.827, 1.508], [2.465, 8.766, 9.388], [11.505, 11.363, 11.911], [10.498, 3.12, 3.163], [13.943, 0.85, 1.148], [2.047, 0.584, 12.88], [3.948, 0.771, 7.627], [0.016, 8.539, 12.313], [13.722, 2.04, 11.709], [8.225, 7.263, 9.841], [6.309, 5.078, 0.438], [11.094, 8.645, 14.087], [1.5, 11.533, 7.235], [12.983, 0.329, 10.229], [13.229, 9.623, 4.796], [0.466, 7.702, 0.501], [4.675, 6.554, 3.694], [6.373, 8.281, 8.727], [7.754, 9.159, 1.738], [4.388, 10.601, 2.728], [3.44, 11.788, 8.706], [0.969, 12.366, 3.677], [13.513, 8.782, 6.978], [4.183, 3.281, 5.346], [10.262, 4.676, 8.328], [4.528, 3.613, 9.452], [8.098, 13.457, 12.13], [8.025, 5.236, 8.624], [13.878, 0.653, 3.56], [4.876, 5.325, 11.027], [4.524, 14.162, 3.131]]}}, "structure_relaxed_by_dft": {"cubic_cell_side_angstrom": 14.538, "positions_angstrom": {"Sb": [[12.723, 7.826, 1.426], [1.98, 0.544, 1.125], [9.077, 1.007, 2.484], [5.953, 8.747, 4.25], [3.042, 3.104, 13.034], [11.931, 2.35, 6.012], [6.474, 12.335, 3.323], [14.487, 1.189, 8.365], [13.469, 10.387, 10.436], [8.78, 4.38, 4.393], [6.445, 0.57, 10.841], [2.122, 10.291, 12.751], [13.928, 6.149, 6.707], [6.168, 9.846, 0.145], [9.934, 13.059, 9.613], [9.855, 9.842, 7.915], [1.246, 6.514, 9.967], [4.766, 8.468, 10.786], [8.965, 7.068, 0.065], [13.25, 13.055, 13.285], [3.165, 12.801, 5.083], [12.157, 5.667, 12.734], [6.139, 1.647, 5.161], [0.444, 4.099, 1.328], [7.329, 3.783, 12.733], [2.114, 9.014, 6.658], [9.417, 11.718, 0.405], [9.915, 0.869, 12.486]], "Se": [[8.344, 2.345, 10.552], [0.741, 12.043, 11.372], [10.88, 5.165, 6.016], [6.864, 2.418, 2.777], [5.481, 10.975, 10.974], [11.804, 3.297, 11.659], [9.763, 8.271, 4.754], [10.525, 6.711, 3.186], [7.472, 8.421, 12.91], [9.569, 5.715, 12.179], [0.792, 10.079, 3.778], [8.227, 10.973, 6.072], [0.639, 4.345, 13.289], [11.476, 11.859, 7.812], [7.995, 14.115, 8.039], [9.311, 14.275, 4.809], [13.866, 11.297, 0.601], [5.66, 1.736, 13.106], [10.262, 11.216, 2.855], [10.964, 13.841, 0.142], [4.703, 9.541, 6.534], [11.14, 13.18, 3.773], [6.722, 12.226, 7.326], [0.176, 6.93, 3.754], [1.868, 5.884, 7.435], [13.13, 3.428, 8.133], [7.211, 13.112, 0.974], [14.099, 3.034, 4.639], [2.515, 3.02, 10.363], [8.066, 2.858, 6.417], [1.539, 6.543, 1.899], [4.162, 11.989, 12.676], [13.353, 6.908, 9.243], [7.978, 7.248, 5.805], [2.979, 14.017, 9.462], [4.563, 6.159, 13.901], [9.042, 2.516, 14.315], [2.407, 0.651, 5.979], [5.097, 5.542, 5.758], [1.655, 11.55, 0.479], [4.226, 8.095, 0.653], [13.093, 14.47, 6.646], [8.733, 10.807, 10.021], [12.166, 5.263, 0.836], [2.942, 2.975, 1.483], [2.363, 8.911, 9.449], [11.627, 11.502, 11.966], [10.656, 2.974, 3.171], [13.945, 1.134, 1.258], [2.151, 0.647, 13.065], [3.995, 0.725, 7.726], [14.193, 8.372, 11.987], [13.869, 2.046, 11.853], [8.21, 7.374, 9.841], [6.237, 4.951, 0.462], [11.06, 8.577, 14.017], [1.435, 11.555, 7.306], [13.096, 0.292, 10.396], [13.183, 9.87, 4.751], [0.454, 7.811, 14.482], [4.601, 6.619, 3.652], [6.289, 8.322, 8.665], [7.885, 9.032, 1.933], [4.55, 10.526, 2.82], [3.402, 11.874, 8.653], [1.002, 12.484, 3.67], [13.484, 8.844, 6.873], [4.172, 3.441, 5.416], [10.309, 4.71, 8.309], [4.745, 3.405, 9.655], [8.036, 13.509, 12.21], [8.094, 5.564, 8.331], [14.091, 0.889, 3.64], [5.472, 5.173, 10.937], [4.579, 14.097, 3.155]]}}, "run_times": ["melt and quench on a learned NEP in LAMMPS, and an anneal on PET-MAD-S 1.6, 6 runs (97 to 103 atoms): 683 to 880 s each on 4 vCPUs (Intel Xeon).", "r²SCAN+rVV10 relaxation in VASP, 6 runs (97 to 103 atoms): 766 to 1,634 s each on 16 vCPUs (AMD EPYC, Intel Xeon).", "a step, with no result, 4 runs: 73 to 148 s each on 16 vCPUs (AMD EPYC, Intel Xeon).", "r²SCAN+rVV10 elastic constants in VASP, 6 runs (97 to 103 atoms): 777 to 1,485 s each on 16 vCPUs (AMD EPYC, Intel Xeon).", "HSE06 levels in VASP, 4 runs (97 to 103 atoms): 166 to 313 s each on 16 vCPUs (AMD EPYC, Intel Xeon).", "r²SCAN optical spectrum in VASP, 4 runs (97 to 103 atoms): 617 to 1,154 s each on 16 vCPUs (AMD EPYC, Intel Xeon)."]}